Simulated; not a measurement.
{"formula": "AlI3", "space_group": "P2_1/c", "property": "relaxed structure and ground state", "method": {"name": "r²SCAN", "program": "VASP 6.6.1", "in_general": "The crystal is relaxed with density functional theory in VASP, a plane-wave PAW code, using r²SCAN, a meta-GGA functional, with spin. DFT starts from a learned potential's guess (PET-MAD or PET-OMat) where that lies near the starting structure, and from the starting structure too where the guess goes far. A few collinear magnetic orders are tried wherever a moment survives, and the relaxation keeps the starting symmetry unless such an order lowers it. All this is at 0 K, for perfectly ordered crystals, without zero-point energy, spin–orbit coupling, a Hubbard U or long-range dispersion forces. VASP gives the energies, forces and stresses, and our own optimiser moves the atoms and the cell, with the stress corrected for the finite cutoff.", "caveats": ["Spin–orbit coupling, which is left out, may narrow this gap. In our tests on 207 iodides, pooled over methods from PBE and r²SCAN to hybrids and G₀W₀, it took 0.2 eV off the gap in the median, and up to 0.5."]}, "structure": {"cell": {"a": 9.841, "b": 6.325, "c": 12.267, "beta": 108.1}, "sites": [["Al", "4e", 0.1911, 0.0032, 0.0474], ["I", "4e", 0.0014, 0.7208, 0.3865], ["I", "4e", 0.3211, 0.2567, 0.4543], ["I", "4e", 0.3265, 0.7325, 0.7054]], "relaxed_in": "r²SCAN", "starting_structure": "a measured one from the Crystallography Open Database", "before_relaxation": {"space_group": "P2_1/c", "cell": {"a": 9.591, "b": 6.069, "c": 11.902, "beta": 108.05}, "sites": [["Al", "4e", 0.1947, 0.0019, 0.0485], ["I", "4e", 0.0008, 0.7312, 0.3833], ["I", "4e", 0.3274, 0.2495, 0.4538], ["I", "4e", 0.3295, 0.7448, 0.7094]]}}, "values": {"volume_Å3_per_atom": 45.36, "density_g_per_cm3": 3.73, "formation_energy_eV_per_atom": -0.771, "cohesive_energy_eV_per_atom": 2.61, "band_gap_eV": 3.62, "least_direct_gap_eV": 3.64, "magnetic_order": "none"}, "measured": ["Measured at an unlisted temperature: a = 9.591 Å, b = 6.069 Å, c = 11.902 Å and β = 108.05° (Zeitschrift für Kristallographie 219, 88, 2004; COD 8104000). The relaxed volume is 10.2% larger. In the measured cell, the relaxed fractional coordinates put every atom within 0.09 Å of its measured place."], "notes_on_the_results": {"notes": ["Relaxed AlI₃: space group P2_1/c, 16 atoms in the primitive cell, 45.36 Å³ per atom, 3.73 g/cm³", "Neighbours: Al has 4 I (2 at 2.48 and 2 at 2.66 Å) [AlI₄ tetrahedron, angles 96 to 120°]. I1 has 2 Al at 2.66 Å (84° apart). I2 has 1 Al at 2.48 Å. I3 has 1 Al at 2.48 Å. The shortest Al–Al distance is 3.58 Å.", "The strongest bonds, judged by their lengths, form separate Al₂I₆ groups, and the shortest contact between those is I–I at 4.36 Å.", "Formation energy: −0.771 eV per atom, from fcc Al (space group Fm-3m) and solid I₂ (space group Cmce).", "Cohesive energy: 2.61 eV per atom, from free atoms. The elements' own are Al 3.60, I 1.25. These all leave out spin–orbit coupling, which usually lowers a free atom's energy more than a bound one's, and so would probably lower the crystal's cohesive energy by up to about 0.24 eV per atom.", "Magnetism: no moments survive from a start with parallel spins.", "Band gap (r²SCAN): 3.62 eV, indirect, from a point near k = (0.44, 0.44, 0.15) to Γ. The least direct gap is 3.64 eV, at Γ. Spin–orbit coupling, which is left out, may narrow this gap. In our tests on 207 iodides, pooled over methods from PBE and r²SCAN to hybrids and G₀W₀, it took 0.2 eV off the gap in the median, and up to 0.5. Here k is in the reciprocal axes of the conventional cell."]}, "run_times": {"this_calculation": ["VASP, r²SCAN single point (16 atoms, 9 k-points, spin-polarised, light settings): 3.7 min on 4 vCPUs (AMD EPYC).", "The learned potential PET-OMat, finite-difference Hessian to precondition DFT's relaxation, 2 runs (16 atoms): 9 to 11 s each on 4 vCPUs.", "VASP, r²SCAN relaxation, 2 runs (16 atoms): 3.5 min (9 k-points, 4 steps) and 8.0 min (36 k-points, 3 steps) on 16 vCPUs.", "VASP, r²SCAN single point with band energies (16 atoms, 18 k-points, bands at 100 k-points): 6.7 min on 16 vCPUs (Intel Xeon).", "Together these used 5.1 vCPU-hours."]}}